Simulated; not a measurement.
{"formula": "CoSb3", "space_group": "Im-3", "property": "the gap and the moments in a hybrid functional", "method": {"name": "a hybrid functional, starting from the crystal as relaxed in r²SCAN", "program": "dft", "settings": {"hybrid": "PBE0"}, "run_in": "PBE0", "as_run": ["The DFT code calculated the crystal as relaxed in r²SCAN, with no atom moved, in PBE0, which has 25% exact exchange at every range, with the rest of exchange and correlation from PBE."], "in_general": "Bands and any moments are made self-consistent in the hybrid from the ground state's magnetic order, with atoms held and without spin–orbit coupling. The less a crystal screens, the more exact exchange it needs. In our tests against 125 nonmagnetic solids' measured gaps, HSE06 was mostly nearer where PBE0 gave under 5 eV, which averaged 0.5 too wide. PBE0 was nearer above. Beyond 6.5 eV both fell short. The DFT code gives the levels and the moments, and our own scripts find the band edges among them.", "caveats": ["If this gap lies between the filled and the empty d levels of Co, a hybrid may overstate it, since in pyrite HSE06 sets such levels over 1 eV farther apart than GW does (Zhang and Jiang, 2021, Front. Chem. 9, 747972)."]}, "notes": ["The DFT code calculated the crystal as relaxed in r²SCAN, with no atom moved, in PBE0, which has 25% exact exchange at every range, with the rest of exchange and correlation from PBE."], "values": {"band_gap_by_PBE0_in_eV": 1.3}, "structure": {"cell": {"a": 9.056}, "sites": [["Co", "8c", 0.25, 0.25, 0.25], ["Sb", "24g", 0, 0.1586, 0.334]], "relaxed_in": "r²SCAN", "starting_structure": "a measured one from the Crystallography Open Database"}, "notes_on_the_results": {"notes": ["Band gap (PBE0): 1.30 eV, indirect, from Γ to H. The least direct gap is 1.34 eV, at Γ. If this gap lies between the filled and the empty d levels of Co, a hybrid may overstate it, since in pyrite HSE06 sets such levels over 1 eV farther apart than GW does (Zhang and Jiang, 2021, Front. Chem. 9, 747972). r²SCAN's own gap is 0.43 eV, and direct."]}, "run_times": {"this_calculation": ["PBE0 single point (16 atoms, 4×4×4 k-mesh): 2.1 min on 16 vCPUs (AMD EPYC).", "PBE0 single point with band energies (16 atoms, 4×4×4 k-mesh, bands at 4 k-points): 3.2 min on 16 vCPUs (AMD EPYC).", "Together these used 85 vCPU-minutes."]}}